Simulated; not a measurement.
{"formula": "Cu3VSe4", "space_group": "P-43m", "property": "core-level binding energy in X-ray photoemission", "of": {"line": "Cu 2p3/2"}, "method": {"name": "HSE06 without the valence electrons' spin–orbit coupling, with a core electron taken out of one atom in a supercell of 32 atoms, and the valence electrons relaxed (ΔSCF)", "program": "dft", "known_error": "In our tests without moments, this calculation in HSE06 put 15 measured lines of elements past Ti too low by 0.4 to 2.8 eV, so only differences between one element's crystals should be set against measurements."}, "notes": ["The hole leaves the supercell charged. The DFT code adds 0.30 eV for its periodic images, with the electrons' permittivity of 7.7 that it gives in r²SCAN.", "Counted from the valence band's top, an energy tells as much of that top as of the atom's charge, and a spectrum that is counted from the Fermi level would lie higher.", "The energies are the calculation's own, with no measured line to set their scale. In the supercell, the DFT code's search for a lower state of the electrons was off. Satellites, vibrations and surfaces are left out.", "The remaining notes are on the crystal's structure and ground state.", "r²SCAN puts Cu's and Ag's filled d levels too high, so such a compound's gap is typically 0.6 to 1.1 eV too narrow, and can close."], "structure": {"cell": {"a": 5.582}, "sites": [["Cu", "3c", 0, 0.5, 0.5], ["V", "1b", 0.5, 0.5, 0.5], ["Se", "4e", 0.2573, 0.2573, 0.2573]], "relaxed_in": "r²SCAN", "starting_structure": "a calculated one from the Materials Project"}, "values": {"binding_energy_from_the_valence_band_top_eV": 929.93, "counted_from": "the valence band's top"}, "ground_state": {"method": "r²SCAN", "program": "dft", "energy_above_hull_meV_per_atom": 0, "magnetic_order": "none"}, "notes_on_the_results": {"notes": ["The same calculation in plain r²SCAN gives 935.75 eV. Part of that difference is the core's own, and alike in all of the element's crystals."]}, "run_times": {"this_property": ["HSE06 single point (8 atoms, 108 k-points): 18 s on 16 vCPUs (AMD EPYC).", "r²SCAN DFPT permittivity and Born charges with their ground state (8 atoms, 256 k-points, further k-points of its own for the field's response): 13 s on 16 vCPUs (AMD EPYC).", "pydefect, image-charge correction: 2 s on 4 vCPUs (AMD EPYC).", "HSE06 ΔSCF core-level binding energy from a ground state and a spin-polarised core-hole run (32 atoms, 3×3×3 k-mesh): 84 min on 16 vCPUs (AMD EPYC).", "r²SCAN single point (8 atoms, 108 k-points): 8 s on 4 vCPUs (AMD EPYC).", "r²SCAN ΔSCF core-level binding energy from a ground state and a spin-polarised core-hole run (32 atoms, 3×3×3 k-mesh): 2.0 min on 16 vCPUs (AMD EPYC).", "Together these used 23 vCPU-hours."]}}